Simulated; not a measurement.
{"formula": "CuNbO3Cl", "space_group": "P-1", "property": "magnetic ground state among collinear orders", "method": {"name": "r²SCAN+U (U = 3 eV on Cu)", "program": "dft", "known_error": "It can choose the wrong order, or give one to a crystal that really has none, and on three antiferromagnets of divalent Cu in our tests, r²SCAN with a U made the strongest coupling 1.3 to 1.9 times the measured one. Its competing phases and elements may have used any of our builds. Put on one zero, their energies agreed within 0.13 meV per atom in nine of ten, but about one magnetic run in fifty ended in another state."}, "notes": ["The moments are spins alone, and a site's is that within a sphere whose radius is about 0.4 of its atom's shortest bond.", "A label such as O2 counts that element's sites, in the structure's order.", "In our tests on ten oxides and oxychlorides of divalent Cu, the gap in r²SCAN with a U missed measured ones by 0.4 eV on average, and was from 1.0 too narrow to 0.4 too wide."], "caution": "Some of these results are doubtful; see the notes after them.", "structure": {"cell": {"a": 3.849, "b": 6.68, "c": 7.598, "alpha": 65.16, "beta": 79.75, "gamma": 89.49}, "sites": [["Cu", "2i", 0.1474, 0.2198, 0.3431], ["Nb", "2i", 0.1952, 0.8099, 0.178], ["O", "2i", 0.1243, 0.9107, 0.3748], ["O", "2i", 0.1557, 0.5186, 0.314], ["O", "2i", 0.2784, 0.13, 0.9076], ["Cl", "2i", 0.3059, 0.7004, 0.8571]], "relaxed_in": "r²SCAN+U (U = 3 eV on Cu)", "starting_structure": "a calculated one from the Open Quantum Materials Database"}, "values": {"magnetic_order": "antiferromagnetic", "kind_of_order_is_decided_in_this_method": true, "net_moment_μB_per_formula_unit": 0.0, "site_moments_μB": {"Cu": [0.7, -0.7], "O2": [0.06, -0.06], "Cl": [0.06, -0.06]}, "list_of_orders": [{"order": "the ground state's order (spins opposed in all of the Cu–Cu pairs at 2.97 Å, all at 5.23 Å and all at 5.30 Å)", "energy_meV_per_magnetic_atom": -1.7}, {"order": "spins opposed in none of the Cu–Cu pairs at 2.97 Å, half at 5.23 Å and all at 5.30 Å", "energy_meV_per_magnetic_atom": -1.1}, {"order": "spins opposed in none of the Cu–Cu pairs at 2.97 Å, half at 5.23 Å and none at 5.30 Å", "energy_meV_per_magnetic_atom": -0.8}, {"order": "spins opposed in all of the Cu–Cu pairs at 2.97 Å, half at 5.23 Å and none at 5.30 Å", "energy_meV_per_magnetic_atom": -0.6}, {"order": "parallel spins", "energy_meV_per_magnetic_atom": 0}]}, "ground_state": {"method": "r²SCAN+U", "program": "dft", "energy_above_hull_meV_per_atom": 58}, "notes_on_the_results": {"notes": ["By their coarse meshes of k-points, the list's energies can be several meV off.", "Spins are opposed in all of the Cu–Cu pairs at 2.97 Å and in none at 3.85 Å. The spins form alternating (010) layers, 2.7 to 3.4 Å apart.", "This is the lowest state found from 22 collinear starts. The list's distances and energies, per Cu, are from rougher runs with fewer k-points, on the structure relaxed from parallel spins. With the full k-points, and relaxed only where that promised a gain, this state lies 1.8 meV per Cu below parallel spins. Relaxing this order promised next to no gain, so its structure is the one to which the parallel start relaxed. The list leaves out further states, from −0.3 up.", "The electrons with a U may settle in several states, and this is the lowest that a search found in this cell."]}}